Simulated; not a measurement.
{"material": "amorphous Sr₀.₇Mg₀.₃O₁ on GaN", "family": "amorphous insulators on GaN and silicon carbide", "design": {"channel": "GaN", "host": "Sr", "guest": "Mg", "share": 0.3, "nitrogen": 0}, "what": "one periodic stack of amorphous Sr₀.₇Mg₀.₃O₁ and GaN(0001), with two interfaces", "formula": "Ga120Mg17Sr40H18N120O66", "method": "Quenched from the melt with the learned potential PET-MAD, and partly relaxed in r²SCAN with the channel's inner planes held. The barriers use this stack's line-up, HSE06 edges for the channel, and dielectric-dependent PBE0 edges for the vibrating glass. The channel is two mirrored halves, whose backs are capped with hydrogen and face each other across a gap.", "check_against_measurements": {"summary": "Barriers for holes were compared with 18 photoemission values from three groups, mostly of simple oxides on GaN. A change of insulator within one group's values was 0.63 eV off, against 1.03 eV for predicting no change, but among the metal oxides alone it was hardly better than predicting no change. Barriers for electrons failed the same check (1.6 eV off, no better than no change), and oxynitrides, the interface's own dipole and the other properties are unchecked.", "properties": {"barrier for holes": {"bar": "missed, with an error in a change of 0.63 eV, where 0.5 was allowed and predicting no change gives 1.03", "least_change_taken_as_resolved": "0.65 eV"}}, "failed": {"barrier for electrons": "an error in a change of 1.63 eV, against a bar of 0.50 and 1.60 for predicting no change"}}, "known_limit": "Against 12 measured cases on GaN and SiC, ten of this method's conduction edges were within about 0.8 eV, as often high as low. MgO's was about 3 eV too low, and that of an oxide of Al and Ti 1.5 eV too high. So a change in the barrier for electrons between insulators was no better than predicting none.", "caveats": ["By our own rule, a cell is partly crystallised if its cations' strongest Bragg peak is over half a perfect crystal's. Glassy ones have 0.15 to 0.4 of it, and some lie between.", "The hybrid's gaps of these glasses can miss those of real films by about 2 eV either way. Silica's is 9.9 eV against a measured 8.9 (Afanas'ev and Stesmans, 2000), and MgO's barriers on GaN are 2.3 eV for holes and 0.1 for electrons, against a measured 1.2 and 2.8 (Supardan and colleagues, 2019)."], "quench_ps": 13.8, "partly_crystallised": false, "strongest_bragg_peak_of_the_cations": 0.213, "barriers_ev": {"electrons": 1.57, "holes": -0.091}, "r2scan_gap_at_one_k_point_ev": 1.003, "largest_force_left_ev_angstrom": 0.112, "structure_from_learned_potential": {"lattice_angstrom": [[9.567, 5.524, 0.0], [-9.567, 5.524, 0.0], [0.0, 0.0, 51.571]], "sites_fractional": [["Ga", 0.0041, 0.4952, 0.5453], ["Ga", 0.1591, 0.8245, 0.5473], ["Ga", 0.003, 0.0081, 0.5471], ["Ga", 0.1692, 0.3304, 0.5373], ["Ga", 0.3281, 0.6697, 0.5453], ["Ga", 0.3439, 0.1635, 0.5468], ["Ga", 0.5034, 0.5051, 0.5467], ["Ga", 0.6678, 0.8368, 0.5454], ["Ga", 0.4947, 0.9969, 0.5381], ["Ga", 0.664, 0.3334, 0.5361], ["Ga", 0.8348, 0.6611, 0.5425], ["Ga", 0.8253, 0.1616, 0.5473], ["N", 0.161, 0.6639, 0.5313], ["N", 0.3252, 0.9912, 0.5318], ["N", 0.1775, 0.1664, 0.5321], ["N", 0.335, 0.5032, 0.5326], ["N", 0.5002, 0.8325, 0.5315], ["N", 0.4988, 0.3376, 0.5314], ["N", 0.6678, 0.6687, 0.532], ["N", 0.8336, 0.0026, 0.5326], ["N", 0.6631, 0.1645, 0.5308], ["N", 0.8374, 0.494, 0.5304], ["N", 0.9995, 0.8371, 0.5332], ["N", 0.9966, 0.3238, 0.532], ["Ga", 0.166, 0.6671, 0.4941], ["Ga", 0.3298, 0.9982, 0.4936], ["Ga", 0.1673, 0.1639, 0.4936], ["Ga", 0.3356, 0.5026, 0.4936], ["Ga", 0.5005, 0.8315, 0.4933], ["Ga", 0.497, 0.334, 0.4932], ["Ga", 0.6668, 0.6672, 0.4942], ["Ga", 0.8338, 0.0002, 0.4947], ["Ga", 0.6679, 0.1656, 0.4922], ["Ga", 0.8363, 0.5016, 0.4925], ["Ga", 0.0009, 0.8349, 0.4948], ["Ga", 0.9976, 0.3322, 0.4935], ["N", 0.0, 0.5, 0.4813], ["N", 0.1667, 0.8333, 0.4813], ["N", 0.0, 0.0, 0.4813], ["N", 0.1667, 0.3333, 0.4813], ["N", 0.3333, 0.6667, 0.4813], ["N", 0.3333, 0.1667, 0.4813], ["N", 0.5, 0.5, 0.4813], ["N", 0.6667, 0.8333, 0.4813], ["N", 0.5, 0.0, 0.4813], ["N", 0.6667, 0.3333, 0.4813], ["N", 0.8333, 0.6667, 0.4813], ["N", 0.8333, 0.1667, 0.4813], ["Ga", 0.0, 0.5, 0.4433], ["Ga", 0.1667, 0.8333, 0.4433], ["Ga", 0.0, 0.0, 0.4433], ["Ga", 0.1667, 0.3333, 0.4433], ["Ga", 0.3333, 0.6667, 0.4433], ["Ga", 0.3333, 0.1667, 0.4433], ["Ga", 0.5, 0.5, 0.4433], ["Ga", 0.6667, 0.8333, 0.4433], ["Ga", 0.5, 0.0, 0.4433], ["Ga", 0.6667, 0.3333, 0.4433], ["Ga", 0.8333, 0.6667, 0.4433], ["Ga", 0.8333, 0.1667, 0.4433], ["N", 0.1667, 0.6667, 0.4309], ["N", 0.3333, 1.0, 0.4309], ["N", 0.1667, 0.1667, 0.4309], ["N", 0.3333, 0.5, 0.4309], ["N", 0.5, 0.8333, 0.4309], ["N", 0.5, 0.3333, 0.4309], ["N", 0.6667, 0.6667, 0.4309], ["N", 0.8333, 1.0, 0.4309], ["N", 0.6667, 0.1667, 0.4309], ["N", 0.8333, 0.5, 0.4309], ["N", 0.0, 0.8333, 0.4309], ["N", 1.0, 0.3333, 0.4309], ["Ga", 0.1667, 0.6667, 0.393], ["Ga", 0.3333, 1.0, 0.393], ["Ga", 0.1667, 0.1667, 0.393], ["Ga", 0.3333, 0.5, 0.393], ["Ga", 0.5, 0.8333, 0.393], ["Ga", 0.5, 0.3333, 0.393], ["Ga", 0.6667, 0.6667, 0.393], ["Ga", 0.8333, 1.0, 0.393], ["Ga", 0.6667, 0.1667, 0.393], ["Ga", 0.8333, 0.5, 0.393], ["Ga", 0.0, 0.8333, 0.393], ["Ga", 1.0, 0.3333, 0.393], ["N", 0.0, 0.5, 0.3806], ["N", 0.1667, 0.8333, 0.3806], ["N", 0.0, 0.0, 0.3806], ["N", 0.1667, 0.3333, 0.3806], ["N", 0.3333, 0.6667, 0.3806], ["N", 0.3333, 0.1667, 0.3806], ["N", 0.5, 0.5, 0.3806], ["N", 0.6667, 0.8333, 0.3806], ["N", 0.5, 0.0, 0.3806], ["N", 0.6667, 0.3333, 0.3806], ["N", 0.8333, 0.6667, 0.3806], ["N", 0.8333, 0.1667, 0.3806], ["Ga", 0.0, 0.5, 0.3426], ["Ga", 0.1667, 0.8333, 0.3426], ["Ga", 0.0, 0.0, 0.3426], ["Ga", 0.1667, 0.3333, 0.3426], ["Ga", 0.3333, 0.6667, 0.3426], ["Ga", 0.3333, 0.1667, 0.3426], ["Ga", 0.5, 0.5, 0.3426], ["Ga", 0.6667, 0.8333, 0.3426], ["Ga", 0.5, 0.0, 0.3426], ["Ga", 0.6667, 0.3333, 0.3426], ["Ga", 0.8333, 0.6667, 0.3426], ["Ga", 0.8333, 0.1667, 0.3426], ["N", 0.1667, 0.6667, 0.3302], ["N", 0.3333, 1.0, 0.3302], ["N", 0.1667, 0.1667, 0.3302], ["N", 0.3333, 0.5, 0.3302], ["N", 0.5, 0.8333, 0.3302], ["N", 0.5, 0.3333, 0.3302], ["N", 0.6667, 0.6667, 0.3302], ["N", 0.8333, 1.0, 0.3302], ["N", 0.6667, 0.1667, 0.3302], ["N", 0.8333, 0.5, 0.3302], ["N", 0.0, 0.8333, 0.3302], ["N", 1.0, 0.3333, 0.3302], ["H", 0.3333, 1.0, 0.3104], ["H", 0.1667, 0.1667, 0.3104], ["H", 0.3333, 0.5, 0.3104], ["H", 0.5, 0.8333, 0.3104], ["H", 0.6667, 0.6667, 0.3104], ["H", 0.6667, 0.1667, 0.3104], ["H", 0.8333, 0.5, 0.3104], ["H", 0.0, 0.8333, 0.3104], ["H", 1.0, 0.3333, 0.3104], ["Ga", 0.9982, 0.497, 0.0067], ["Ga", 0.1663, 0.8298, 0.9992], ["Ga", 0.0095, 0.0041, 0.9978], ["Ga", 0.1642, 0.3413, 0.9964], ["Ga", 0.3453, 0.6722, 0.9971], ["Ga", 0.3379, 0.1736, 0.9981], ["Ga", 0.5036, 0.5065, 0.9982], ["Ga", 0.6764, 0.8591, 0.0012], ["Ga", 0.5025, 0.0034, 0.0102], ["Ga", 0.6702, 0.336, 0.9971], ["Ga", 0.8372, 0.6747, 0.9956], ["Ga", 0.8183, 0.145, 0.0], ["N", 0.1708, 0.6635, 0.0118], ["N", 0.3324, 0.0019, 0.0122], ["N", 0.1725, 0.1762, 0.0106], ["N", 0.3344, 0.5029, 0.0112], ["N", 0.5021, 0.8358, 0.0143], ["N", 0.5057, 0.3379, 0.0115], ["N", 0.6714, 0.6803, 0.0099], ["N", 0.8495, 0.0042, 0.0148], ["N", 0.6697, 0.1724, 0.0133], ["N", 0.8332, 0.5052, 0.0111], ["N", 0.0034, 0.8345, 0.0116], ["N", 0.9882, 0.3233, 0.0116], ["Ga", 0.1696, 0.6682, 0.0505], ["Ga", 0.3298, 0.0007, 0.0511], ["Ga", 0.1669, 0.168, 0.049], ["Ga", 0.3334, 0.4997, 0.0492], ["Ga", 0.4999, 0.83, 0.0519], ["Ga", 0.5003, 0.334, 0.0493], ["Ga", 0.6676, 0.6682, 0.0489], ["Ga", 0.8361, 0.0002, 0.0514], ["Ga", 0.6707, 0.1712, 0.0515], ["Ga", 0.8311, 0.5013, 0.0502], ["Ga", 0.9991, 0.8334, 0.0494], ["Ga", 0.9995, 0.3299, 0.0504], ["N", 0.0, 0.5, 0.0628], ["N", 0.1667, 0.8333, 0.0628], ["N", 0.0, 0.0, 0.0628], ["N", 0.1667, 0.3333, 0.0628], ["N", 0.3333, 0.6667, 0.0628], ["N", 0.3333, 0.1667, 0.0628], ["N", 0.5, 0.5, 0.0628], ["N", 0.6667, 0.8333, 0.0628], ["N", 0.5, 0.0, 0.0628], ["N", 0.6667, 0.3333, 0.0628], ["N", 0.8333, 0.6667, 0.0628], ["N", 0.8333, 0.1667, 0.0628], ["Ga", 0.0, 0.5, 0.1007], ["Ga", 0.1667, 0.8333, 0.1007], ["Ga", 0.0, 0.0, 0.1007], ["Ga", 0.1667, 0.3333, 0.1007], ["Ga", 0.3333, 0.6667, 0.1007], ["Ga", 0.3333, 0.1667, 0.1007], ["Ga", 0.5, 0.5, 0.1007], ["Ga", 0.6667, 0.8333, 0.1007], ["Ga", 0.5, 0.0, 0.1007], ["Ga", 0.6667, 0.3333, 0.1007], ["Ga", 0.8333, 0.6667, 0.1007], ["Ga", 0.8333, 0.1667, 0.1007], ["N", 0.1667, 0.6667, 0.1131], ["N", 0.3333, 1.0, 0.1131], ["N", 0.1667, 0.1667, 0.1131], ["N", 0.3333, 0.5, 0.1131], ["N", 0.5, 0.8333, 0.1131], ["N", 0.5, 0.3333, 0.1131], ["N", 0.6667, 0.6667, 0.1131], ["N", 0.8333, 1.0, 0.1131], ["N", 0.6667, 0.1667, 0.1131], ["N", 0.8333, 0.5, 0.1131], ["N", 0.0, 0.8333, 0.1131], ["N", 1.0, 0.3333, 0.1131], ["Ga", 0.1667, 0.6667, 0.1511], ["Ga", 0.3333, 1.0, 0.1511], ["Ga", 0.1667, 0.1667, 0.1511], ["Ga", 0.3333, 0.5, 0.1511], ["Ga", 0.5, 0.8333, 0.1511], ["Ga", 0.5, 0.3333, 0.1511], ["Ga", 0.6667, 0.6667, 0.1511], ["Ga", 0.8333, 1.0, 0.1511], ["Ga", 0.6667, 0.1667, 0.1511], ["Ga", 0.8333, 0.5, 0.1511], ["Ga", 0.0, 0.8333, 0.1511], ["Ga", 1.0, 0.3333, 0.1511], ["N", 0.0, 0.5, 0.1635], ["N", 0.1667, 0.8333, 0.1635], ["N", 0.0, 0.0, 0.1635], ["N", 0.1667, 0.3333, 0.1635], ["N", 0.3333, 0.6667, 0.1635], ["N", 0.3333, 0.1667, 0.1635], ["N", 0.5, 0.5, 0.1635], ["N", 0.6667, 0.8333, 0.1635], ["N", 0.5, 0.0, 0.1635], ["N", 0.6667, 0.3333, 0.1635], ["N", 0.8333, 0.6667, 0.1635], ["N", 0.8333, 0.1667, 0.1635], ["Ga", 0.0, 0.5, 0.2014], ["Ga", 0.1667, 0.8333, 0.2014], ["Ga", 0.0, 0.0, 0.2014], ["Ga", 0.1667, 0.3333, 0.2014], ["Ga", 0.3333, 0.6667, 0.2014], ["Ga", 0.3333, 0.1667, 0.2014], ["Ga", 0.5, 0.5, 0.2014], ["Ga", 0.6667, 0.8333, 0.2014], ["Ga", 0.5, 0.0, 0.2014], ["Ga", 0.6667, 0.3333, 0.2014], ["Ga", 0.8333, 0.6667, 0.2014], ["Ga", 0.8333, 0.1667, 0.2014], ["N", 0.1667, 0.6667, 0.2139], ["N", 0.3333, 1.0, 0.2139], ["N", 0.1667, 0.1667, 0.2139], ["N", 0.3333, 0.5, 0.2139], ["N", 0.5, 0.8333, 0.2139], ["N", 0.5, 0.3333, 0.2139], ["N", 0.6667, 0.6667, 0.2139], ["N", 0.8333, 1.0, 0.2139], ["N", 0.6667, 0.1667, 0.2139], ["N", 0.8333, 0.5, 0.2139], ["N", 0.0, 0.8333, 0.2139], ["N", 1.0, 0.3333, 0.2139], ["H", 0.3333, 1.0, 0.2336], ["H", 0.1667, 0.1667, 0.2336], ["H", 0.3333, 0.5, 0.2336], ["H", 0.5, 0.8333, 0.2336], ["H", 0.6667, 0.6667, 0.2336], ["H", 0.6667, 0.1667, 0.2336], ["H", 0.8333, 0.5, 0.2336], ["H", 0.0, 0.8333, 0.2336], ["H", 1.0, 0.3333, 0.2336], ["Sr", 0.7922, 0.4715, 0.9209], ["O", 0.1794, 0.8204, 0.9644], ["O", 0.1567, 0.974, 0.7151], ["Sr", 0.7458, 0.6488, 0.6534], ["Mg", 0.5938, 0.5501, 0.8873], ["Sr", 0.0211, 0.5643, 0.8747], ["O", 0.5139, 0.6455, 0.6603], ["O", 0.7942, 0.7744, 0.7279], ["Sr", 0.7706, 0.3992, 0.6019], ["O", 0.8173, 0.6125, 0.5767], ["O", 0.8344, 0.9509, 0.9113], ["O", 0.4822, 0.4134, 0.7997], ["Mg", 0.4486, 0.7884, 0.6618], ["Mg", 0.5055, 0.8197, 0.7726], ["O", 0.5018, 0.524, 0.8531], ["O", 0.2357, 0.9702, 0.8035], ["O", 0.6639, 0.835, 0.581], ["Sr", 0.1117, 0.0964, 0.8148], ["Sr", 0.6178, 0.5533, 0.76], ["O", 0.5149, 0.5045, 0.9633], ["O", 0.1836, 0.0387, 0.6313], ["Sr", 0.3371, 0.1759, 0.8893], ["O", 0.5119, 0.2212, 0.8392], ["O", 0.7078, 0.9741, 0.7707], ["Sr", 0.3601, 0.9412, 0.7033], ["O", 0.4059, 0.8687, 0.7456], ["O", 0.4064, 0.9342, 0.9079], ["Mg", 0.0302, 0.817, 0.9433], ["Mg", 0.9966, 0.9939, 0.6153], ["Mg", 0.7234, 0.9981, 0.6057], ["O", 0.0275, 0.0741, 0.58], ["Sr", 0.348, 0.4773, 0.9294], ["O", 0.3189, 0.6984, 0.579], ["Sr", 0.9458, 0.1666, 0.9346], ["O", 0.1331, 0.3736, 0.9631], ["O", 0.6716, 0.3208, 0.962], ["Sr", 0.7369, 0.2538, 0.8542], ["Sr", 0.3824, 0.3057, 0.6108], ["Mg", 0.7063, 0.6886, 0.5899], ["O", 0.8502, 0.7938, 0.6163], ["Sr", 0.3417, 0.957, 0.6115], ["O", 0.386, 0.7154, 0.963], ["Sr", 0.3863, 0.6566, 0.8669], ["Sr", 0.4419, 0.6622, 0.611], ["Mg", 0.4235, 0.3399, 0.8366], ["O", 0.0698, 0.1307, 0.7673], ["O", 0.436, 0.158, 0.7478], ["O", 0.7125, 0.0004, 0.973], ["O", 0.8695, 0.3134, 0.896], ["Sr", 0.0839, 0.657, 0.664], ["O", 0.5181, 0.5216, 0.5818], ["O", 0.5521, 0.4406, 0.7178], ["Sr", 0.5354, 0.2333, 0.7907], ["Sr", 0.029, 0.2779, 0.6009], ["Sr", 0.7075, 0.0987, 0.663], ["Sr", 0.0833, 0.0291, 0.6733], ["O", 0.25, 0.2694, 0.6867], ["Sr", 0.568, 0.7018, 0.7096], ["O", 0.8903, 0.0848, 0.6311], ["O", 0.8994, 0.8708, 0.828], ["O", 0.8478, 0.6826, 0.9601], ["Sr", 0.2319, 0.9279, 0.7592], ["Sr", 0.2603, 0.218, 0.7328], ["Sr", 0.9163, 0.2315, 0.7737], ["O", 0.5455, 0.6822, 0.9038], ["Mg", 0.0095, 0.4314, 0.818], ["Sr", 0.722, 0.9535, 0.8218], ["Sr", 0.3864, 0.9545, 0.8378], ["Mg", 0.6026, 0.3013, 0.7285], ["O", 0.6097, 0.9956, 0.8554], ["O", 0.5282, 0.3856, 0.9123], ["O", 0.1403, 0.8065, 0.5827], ["O", 0.7884, 0.6064, 0.88], ["O", 0.9695, 0.5843, 0.6236], ["O", 0.5853, 0.1851, 0.697], ["Sr", 0.4185, 0.9672, 0.9514], ["Sr", 0.9431, 0.8586, 0.8825], ["O", 0.2823, 0.6755, 0.6909], ["Sr", 0.1035, 0.3157, 0.8747], ["O", 0.0346, 0.6812, 0.9167], ["O", 0.0439, 0.6845, 0.7384], ["O", 0.0099, 0.4701, 0.5797], ["O", 0.0607, 0.4881, 0.7802], ["Mg", 0.1815, 0.1085, 0.9407], ["O", 0.8893, 0.4946, 0.8331], ["O", 0.1515, 0.9662, 0.9156], ["O", 0.8982, 0.2194, 0.8196], ["O", 0.4108, 0.1597, 0.5787], ["O", 0.9569, 0.7635, 0.6777], ["O", 0.5638, 0.9509, 0.6301], ["O", 0.212, 0.541, 0.8997], ["O", 0.4642, 0.7918, 0.8097], ["Mg", 0.9167, 0.5384, 0.7644], ["O", 0.3514, 0.1665, 0.9621], ["O", 0.1812, 0.2391, 0.9148], ["O", 0.6102, 0.3991, 0.6353], ["O", 0.7497, 0.3346, 0.7549], ["O", 0.0152, 0.0052, 0.9624], ["O", 0.7821, 0.1636, 0.5814], ["Mg", 0.9659, 0.7252, 0.6018], ["Sr", 0.6888, 0.7633, 0.9428], ["Sr", 0.2678, 0.4677, 0.6656], ["Mg", 0.1489, 0.6325, 0.6014], ["Mg", 0.5153, 0.3406, 0.9496], ["Sr", 0.8777, 0.8871, 0.7672], ["O", 0.2491, 0.4196, 0.6203], ["Mg", 0.9704, 0.7803, 0.7156], ["Sr", 0.4905, 0.321, 0.6772], ["O", 0.2786, 0.7267, 0.6344], ["Sr", 0.6253, 0.9445, 0.8976], ["Sr", 0.0397, 0.7522, 0.8189], ["Sr", 0.6345, 0.0559, 0.7334], ["O", 0.4459, 0.6324, 0.7572], ["O", 0.1751, 0.5047, 0.8402], ["Mg", 0.2088, 0.8427, 0.9001], ["Sr", 0.1554, 0.597, 0.9424], ["O", 0.1645, 0.8188, 0.8627], ["Sr", 0.3396, 0.5427, 0.8036], ["Sr", 0.2251, 0.6206, 0.7385], ["O", 0.5748, 0.915, 0.6911], ["O", 0.8428, 0.6463, 0.7839], ["Sr", 0.7241, 0.5844, 0.8305], ["O", 0.2369, 0.2254, 0.8516]]}, "structure_after_r2scan": {"lattice_angstrom": [[9.567, 5.524, 0.0], [-9.567, 5.524, 0.0], [0.0, 0.0, 51.571]], "sites_fractional": [["Ga", 0.0037, 0.4943, 0.5455], ["Ga", 0.1567, 0.8223, 0.5479], ["Ga", 0.0012, 0.0066, 0.5472], ["Ga", 0.1682, 0.3304, 0.5376], ["Ga", 0.3276, 0.6697, 0.5465], ["Ga", 0.3429, 0.1625, 0.5467], ["Ga", 0.5017, 0.5047, 0.547], ["Ga", 0.6674, 0.8365, 0.5457], ["Ga", 0.4943, 0.9977, 0.5395], ["Ga", 0.6629, 0.3327, 0.5371], ["Ga", 0.8331, 0.6591, 0.5433], ["Ga", 0.8261, 0.1624, 0.5463], ["N", 0.1615, 0.6637, 0.5316], ["N", 0.3239, 0.9896, 0.532], ["N", 0.1759, 0.1657, 0.5322], ["N", 0.334, 0.5034, 0.5328], ["N", 0.4993, 0.8327, 0.532], ["N", 0.4981, 0.3373, 0.5315], ["N", 0.667, 0.6678, 0.5322], ["N", 0.8329, 0.0017, 0.5323], ["N", 0.6618, 0.1642, 0.5306], ["N", 0.8366, 0.4935, 0.5306], ["N", 0.9977, 0.8351, 0.5334], ["N", 0.9967, 0.3242, 0.5314], ["Ga", 0.1662, 0.6672, 0.4945], ["Ga", 0.3299, 0.9977, 0.4939], ["Ga", 0.1674, 0.164, 0.4939], ["Ga", 0.3355, 0.5029, 0.494], ["Ga", 0.5003, 0.8318, 0.4939], ["Ga", 0.4973, 0.3343, 0.4935], ["Ga", 0.6668, 0.6673, 0.4945], ["Ga", 0.8336, 0.9999, 0.4948], ["Ga", 0.6672, 0.1655, 0.4925], ["Ga", 0.836, 0.5013, 0.4929], ["Ga", 0.0006, 0.8345, 0.4951], ["Ga", 0.9978, 0.3323, 0.4935], ["N", 0.0, 0.5, 0.4813], ["N", 0.1667, 0.8333, 0.4813], ["N", 0.0, 0.0, 0.4813], ["N", 0.1667, 0.3333, 0.4813], ["N", 0.3333, 0.6667, 0.4813], ["N", 0.3333, 0.1667, 0.4813], ["N", 0.5, 0.5, 0.4813], ["N", 0.6667, 0.8333, 0.4813], ["N", 0.5, 0.0, 0.4813], ["N", 0.6667, 0.3333, 0.4813], ["N", 0.8333, 0.6667, 0.4813], ["N", 0.8333, 0.1667, 0.4813], ["Ga", 0.0, 0.5, 0.4433], ["Ga", 0.1667, 0.8333, 0.4433], ["Ga", 0.0, 0.0, 0.4433], ["Ga", 0.1667, 0.3333, 0.4433], ["Ga", 0.3333, 0.6667, 0.4433], ["Ga", 0.3333, 0.1667, 0.4433], ["Ga", 0.5, 0.5, 0.4433], ["Ga", 0.6667, 0.8333, 0.4433], ["Ga", 0.5, 0.0, 0.4433], ["Ga", 0.6667, 0.3333, 0.4433], ["Ga", 0.8333, 0.6667, 0.4433], ["Ga", 0.8333, 0.1667, 0.4433], ["N", 0.1667, 0.6667, 0.4309], ["N", 0.3333, 1.0, 0.4309], ["N", 0.1667, 0.1667, 0.4309], ["N", 0.3333, 0.5, 0.4309], ["N", 0.5, 0.8333, 0.4309], ["N", 0.5, 0.3333, 0.4309], ["N", 0.6667, 0.6667, 0.4309], ["N", 0.8333, 1.0, 0.4309], ["N", 0.6667, 0.1667, 0.4309], ["N", 0.8333, 0.5, 0.4309], ["N", 0.0, 0.8333, 0.4309], ["N", 1.0, 0.3333, 0.4309], ["Ga", 0.1667, 0.6667, 0.393], ["Ga", 0.3333, 1.0, 0.393], ["Ga", 0.1667, 0.1667, 0.393], ["Ga", 0.3333, 0.5, 0.393], ["Ga", 0.5, 0.8333, 0.393], ["Ga", 0.5, 0.3333, 0.393], ["Ga", 0.6667, 0.6667, 0.393], ["Ga", 0.8333, 1.0, 0.393], ["Ga", 0.6667, 0.1667, 0.393], ["Ga", 0.8333, 0.5, 0.393], ["Ga", 0.0, 0.8333, 0.393], ["Ga", 1.0, 0.3333, 0.393], ["N", 0.0, 0.5, 0.3806], ["N", 0.1667, 0.8333, 0.3806], ["N", 0.0, 0.0, 0.3806], ["N", 0.1667, 0.3333, 0.3806], ["N", 0.3333, 0.6667, 0.3806], ["N", 0.3333, 0.1667, 0.3806], ["N", 0.5, 0.5, 0.3806], ["N", 0.6667, 0.8333, 0.3806], ["N", 0.5, 0.0, 0.3806], ["N", 0.6667, 0.3333, 0.3806], ["N", 0.8333, 0.6667, 0.3806], ["N", 0.8333, 0.1667, 0.3806], ["Ga", 0.0, 0.5, 0.3426], ["Ga", 0.1667, 0.8333, 0.3426], ["Ga", 0.0, 0.0, 0.3426], ["Ga", 0.1667, 0.3333, 0.3426], ["Ga", 0.3333, 0.6667, 0.3426], ["Ga", 0.3333, 0.1667, 0.3426], ["Ga", 0.5, 0.5, 0.3426], ["Ga", 0.6667, 0.8333, 0.3426], ["Ga", 0.5, 0.0, 0.3426], ["Ga", 0.6667, 0.3333, 0.3426], ["Ga", 0.8333, 0.6667, 0.3426], ["Ga", 0.8333, 0.1667, 0.3426], ["N", 0.1667, 0.6667, 0.3302], ["N", 0.3333, 1.0, 0.3302], ["N", 0.1667, 0.1667, 0.3302], ["N", 0.3333, 0.5, 0.3302], ["N", 0.5, 0.8333, 0.3302], ["N", 0.5, 0.3333, 0.3302], ["N", 0.6667, 0.6667, 0.3302], ["N", 0.8333, 1.0, 0.3302], ["N", 0.6667, 0.1667, 0.3302], ["N", 0.8333, 0.5, 0.3302], ["N", 0.0, 0.8333, 0.3302], ["N", 1.0, 0.3333, 0.3302], ["H", 0.3333, 1.0, 0.3104], ["H", 0.1667, 0.1667, 0.3104], ["H", 0.3333, 0.5, 0.3104], ["H", 0.5, 0.8333, 0.3104], ["H", 0.6667, 0.6667, 0.3104], ["H", 0.6667, 0.1667, 0.3104], ["H", 0.8333, 0.5, 0.3104], ["H", 0.0, 0.8333, 0.3104], ["H", 1.0, 0.3333, 0.3104], ["Ga", 0.9984, 0.4962, 0.006], ["Ga", 0.1658, 0.8296, 0.9992], ["Ga", 0.0063, 0.0026, 0.9982], ["Ga", 0.1628, 0.3408, 0.9966], ["Ga", 0.3446, 0.6724, 0.9971], ["Ga", 0.3355, 0.1726, 0.9982], ["Ga", 0.5022, 0.5061, 0.9983], ["Ga", 0.6738, 0.858, 0.0011], ["Ga", 0.505, 0.0026, 0.0084], ["Ga", 0.6687, 0.3347, 0.9976], ["Ga", 0.8365, 0.6737, 0.996], ["Ga", 0.8175, 0.1457, 0.0001], ["N", 0.1702, 0.6632, 0.0119], ["N", 0.3342, 0.002, 0.0119], ["N", 0.1708, 0.1752, 0.0107], ["N", 0.3333, 0.5026, 0.0113], ["N", 0.5007, 0.8344, 0.0147], ["N", 0.504, 0.3374, 0.0116], ["N", 0.6706, 0.6797, 0.01], ["N", 0.8468, 0.0033, 0.0148], ["N", 0.6693, 0.1726, 0.0137], ["N", 0.8331, 0.5042, 0.0112], ["N", 0.0031, 0.8341, 0.0119], ["N", 0.9879, 0.3228, 0.0119], ["Ga", 0.1693, 0.6679, 0.0502], ["Ga", 0.3309, 0.0008, 0.0505], ["Ga", 0.1667, 0.1681, 0.0489], ["Ga", 0.3332, 0.4999, 0.049], ["Ga", 0.4997, 0.8306, 0.0518], ["Ga", 0.5, 0.3339, 0.0493], ["Ga", 0.6675, 0.6685, 0.0488], ["Ga", 0.8358, 0.0002, 0.0513], ["Ga", 0.6697, 0.1704, 0.0513], ["Ga", 0.8313, 0.5012, 0.0499], ["Ga", 0.9992, 0.8334, 0.0493], ["Ga", 0.9991, 0.3298, 0.0503], ["N", 0.0, 0.5, 0.0628], ["N", 0.1667, 0.8333, 0.0628], ["N", 0.0, 0.0, 0.0628], ["N", 0.1667, 0.3333, 0.0628], ["N", 0.3333, 0.6667, 0.0628], ["N", 0.3333, 0.1667, 0.0628], ["N", 0.5, 0.5, 0.0628], ["N", 0.6667, 0.8333, 0.0628], ["N", 0.5, 0.0, 0.0628], ["N", 0.6667, 0.3333, 0.0628], ["N", 0.8333, 0.6667, 0.0628], ["N", 0.8333, 0.1667, 0.0628], ["Ga", 0.0, 0.5, 0.1007], ["Ga", 0.1667, 0.8333, 0.1007], ["Ga", 0.0, 0.0, 0.1007], ["Ga", 0.1667, 0.3333, 0.1007], ["Ga", 0.3333, 0.6667, 0.1007], ["Ga", 0.3333, 0.1667, 0.1007], ["Ga", 0.5, 0.5, 0.1007], ["Ga", 0.6667, 0.8333, 0.1007], ["Ga", 0.5, 0.0, 0.1007], ["Ga", 0.6667, 0.3333, 0.1007], ["Ga", 0.8333, 0.6667, 0.1007], ["Ga", 0.8333, 0.1667, 0.1007], ["N", 0.1667, 0.6667, 0.1131], ["N", 0.3333, 1.0, 0.1131], ["N", 0.1667, 0.1667, 0.1131], ["N", 0.3333, 0.5, 0.1131], ["N", 0.5, 0.8333, 0.1131], ["N", 0.5, 0.3333, 0.1131], ["N", 0.6667, 0.6667, 0.1131], ["N", 0.8333, 1.0, 0.1131], ["N", 0.6667, 0.1667, 0.1131], ["N", 0.8333, 0.5, 0.1131], ["N", 0.0, 0.8333, 0.1131], ["N", 1.0, 0.3333, 0.1131], ["Ga", 0.1667, 0.6667, 0.1511], ["Ga", 0.3333, 1.0, 0.1511], ["Ga", 0.1667, 0.1667, 0.1511], ["Ga", 0.3333, 0.5, 0.1511], ["Ga", 0.5, 0.8333, 0.1511], ["Ga", 0.5, 0.3333, 0.1511], ["Ga", 0.6667, 0.6667, 0.1511], ["Ga", 0.8333, 1.0, 0.1511], ["Ga", 0.6667, 0.1667, 0.1511], ["Ga", 0.8333, 0.5, 0.1511], ["Ga", 0.0, 0.8333, 0.1511], ["Ga", 1.0, 0.3333, 0.1511], ["N", 0.0, 0.5, 0.1635], ["N", 0.1667, 0.8333, 0.1635], ["N", 0.0, 0.0, 0.1635], ["N", 0.1667, 0.3333, 0.1635], ["N", 0.3333, 0.6667, 0.1635], ["N", 0.3333, 0.1667, 0.1635], ["N", 0.5, 0.5, 0.1635], ["N", 0.6667, 0.8333, 0.1635], ["N", 0.5, 0.0, 0.1635], ["N", 0.6667, 0.3333, 0.1635], ["N", 0.8333, 0.6667, 0.1635], ["N", 0.8333, 0.1667, 0.1635], ["Ga", 0.0, 0.5, 0.2014], ["Ga", 0.1667, 0.8333, 0.2014], ["Ga", 0.0, 0.0, 0.2014], ["Ga", 0.1667, 0.3333, 0.2014], ["Ga", 0.3333, 0.6667, 0.2014], ["Ga", 0.3333, 0.1667, 0.2014], ["Ga", 0.5, 0.5, 0.2014], ["Ga", 0.6667, 0.8333, 0.2014], ["Ga", 0.5, 0.0, 0.2014], ["Ga", 0.6667, 0.3333, 0.2014], ["Ga", 0.8333, 0.6667, 0.2014], ["Ga", 0.8333, 0.1667, 0.2014], ["N", 0.1667, 0.6667, 0.2139], ["N", 0.3333, 1.0, 0.2139], ["N", 0.1667, 0.1667, 0.2139], ["N", 0.3333, 0.5, 0.2139], ["N", 0.5, 0.8333, 0.2139], ["N", 0.5, 0.3333, 0.2139], ["N", 0.6667, 0.6667, 0.2139], ["N", 0.8333, 1.0, 0.2139], ["N", 0.6667, 0.1667, 0.2139], ["N", 0.8333, 0.5, 0.2139], ["N", 0.0, 0.8333, 0.2139], ["N", 1.0, 0.3333, 0.2139], ["H", 0.3333, 1.0, 0.2336], ["H", 0.1667, 0.1667, 0.2336], ["H", 0.3333, 0.5, 0.2336], ["H", 0.5, 0.8333, 0.2336], ["H", 0.6667, 0.6667, 0.2336], ["H", 0.6667, 0.1667, 0.2336], ["H", 0.8333, 0.5, 0.2336], ["H", 0.0, 0.8333, 0.2336], ["H", 1.0, 0.3333, 0.2336], ["Sr", 0.7895, 0.4619, 0.9204], ["O", 0.1778, 0.8194, 0.9646], ["O", 0.1269, 0.9443, 0.7176], ["Sr", 0.729, 0.6347, 0.6541], ["Mg", 0.5884, 0.536, 0.888], ["Sr", 0.0245, 0.5532, 0.8755], ["O", 0.4887, 0.6135, 0.6626], ["O", 0.771, 0.7405, 0.7288], ["Sr", 0.7613, 0.3853, 0.603], ["O", 0.81, 0.6057, 0.5772], ["O", 0.8225, 0.9484, 0.9117], ["O", 0.4489, 0.3697, 0.7994], ["Mg", 0.3941, 0.728, 0.6692], ["Mg", 0.487, 0.7843, 0.7746], ["O", 0.4945, 0.4967, 0.8541], ["O", 0.237, 0.9619, 0.8042], ["O", 0.666, 0.8355, 0.5811], ["Sr", 0.0995, 0.0812, 0.8156], ["Sr", 0.6055, 0.5194, 0.7628], ["O", 0.5111, 0.5029, 0.9635], ["O", 0.1725, 0.0315, 0.631], ["Sr", 0.3342, 0.1641, 0.8914], ["O", 0.5121, 0.2064, 0.8399], ["O", 0.6878, 0.9467, 0.7718], ["Sr", 0.3441, 0.9458, 0.7064], ["O", 0.3806, 0.8324, 0.7483], ["O", 0.3988, 0.9522, 0.9068], ["Mg", 0.0254, 0.8083, 0.9434], ["Mg", 0.9865, 0.9864, 0.6154], ["Mg", 0.7198, 0.0047, 0.604], ["O", 0.022, 0.0695, 0.5801], ["Sr", 0.3461, 0.4715, 0.9284], ["O", 0.3182, 0.698, 0.5802], ["Sr", 0.9358, 0.1706, 0.9323], ["O", 0.1293, 0.3769, 0.9637], ["O", 0.665, 0.313, 0.9626], ["Sr", 0.7342, 0.2328, 0.8551], ["Sr", 0.3786, 0.3017, 0.6105], ["Mg", 0.7005, 0.6844, 0.5905], ["O", 0.8423, 0.7837, 0.6176], ["Sr", 0.3353, 0.9525, 0.6121], ["O", 0.389, 0.721, 0.9633], ["Sr", 0.3882, 0.6395, 0.8624], ["Sr", 0.4369, 0.6617, 0.6137], ["Mg", 0.4131, 0.3142, 0.8373], ["O", 0.0504, 0.1109, 0.7683], ["O", 0.4138, 0.1132, 0.7449], ["O", 0.7011, 0.0008, 0.9741], ["O", 0.8725, 0.3069, 0.8975], ["Sr", 0.0633, 0.6262, 0.6653], ["O", 0.5115, 0.5206, 0.5821], ["O", 0.5289, 0.4102, 0.7196], ["Sr", 0.4954, 0.1862, 0.7909], ["Sr", 0.0234, 0.2733, 0.6014], ["Sr", 0.6746, 0.06, 0.6635], ["Sr", 0.0659, 0.9977, 0.6736], ["O", 0.2415, 0.229, 0.687], ["Sr", 0.5412, 0.6525, 0.7127], ["O", 0.8802, 0.0772, 0.6309], ["O", 0.8948, 0.8568, 0.8314], ["O", 0.8446, 0.6777, 0.9607], ["Sr", 0.204, 0.8877, 0.7607], ["Sr", 0.2408, 0.1894, 0.7339], ["Sr", 0.8931, 0.2058, 0.775], ["O", 0.543, 0.6713, 0.9038], ["Mg", 0.0005, 0.411, 0.8187], ["Sr", 0.7102, 0.9265, 0.8229], ["Sr", 0.3782, 0.9474, 0.8412], ["Mg", 0.5854, 0.2741, 0.7294], ["O", 0.5975, 0.9709, 0.8562], ["O", 0.5229, 0.3755, 0.9132], ["O", 0.1316, 0.7985, 0.5831], ["O", 0.7833, 0.5968, 0.8812], ["O", 0.9631, 0.5703, 0.6236], ["O", 0.5785, 0.1671, 0.6971], ["Sr", 0.4146, 0.9768, 0.9507], ["Sr", 0.9313, 0.8517, 0.882], ["O", 0.2355, 0.6003, 0.6923], ["Sr", 0.1056, 0.3043, 0.8745], ["O", 0.0317, 0.6721, 0.9175], ["O", 0.0225, 0.6555, 0.7396], ["O", 0.0119, 0.4667, 0.5794], ["O", 0.0427, 0.4612, 0.7807], ["Mg", 0.1672, 0.102, 0.9412], ["O", 0.8887, 0.4801, 0.8349], ["O", 0.1369, 0.9574, 0.9164], ["O", 0.8883, 0.1973, 0.8208], ["O", 0.4129, 0.159, 0.5782], ["O", 0.9394, 0.7362, 0.6786], ["O", 0.5617, 0.9797, 0.6245], ["O", 0.2171, 0.5394, 0.8987], ["O", 0.4573, 0.7476, 0.8119], ["Mg", 0.8988, 0.5159, 0.7665], ["O", 0.343, 0.1654, 0.9623], ["O", 0.1757, 0.2352, 0.9154], ["O", 0.6003, 0.3938, 0.6351], ["O", 0.7216, 0.3205, 0.7581], ["O", 0.0035, 0.9996, 0.9631], ["O", 0.7846, 0.1683, 0.5801], ["Mg", 0.958, 0.7145, 0.603], ["Sr", 0.6885, 0.7592, 0.9427], ["Sr", 0.2421, 0.418, 0.666], ["Mg", 0.1445, 0.625, 0.6023], ["Mg", 0.512, 0.3387, 0.9502], ["Sr", 0.8606, 0.8644, 0.7668], ["O", 0.244, 0.415, 0.6201], ["Mg", 0.9472, 0.7488, 0.7166], ["Sr", 0.4844, 0.3044, 0.6773], ["O", 0.2719, 0.7202, 0.6373], ["Sr", 0.6023, 0.9192, 0.8987], ["Sr", 0.033, 0.7409, 0.8208], ["Sr", 0.6046, 0.0134, 0.7344], ["O", 0.4313, 0.6002, 0.7579], ["O", 0.1685, 0.4794, 0.8398], ["Mg", 0.198, 0.8382, 0.9003], ["Sr", 0.1611, 0.5966, 0.9417], ["O", 0.154, 0.8072, 0.8634], ["Sr", 0.3174, 0.5011, 0.8019], ["Sr", 0.2015, 0.5877, 0.7396], ["O", 0.5279, 0.8765, 0.6925], ["O", 0.835, 0.6343, 0.7861], ["Sr", 0.7187, 0.5583, 0.8327], ["O", 0.2282, 0.1998, 0.8528]]}, "definitions": "The barrier for holes is the channel's valence edge less the insulator's, and that for electrons is the insulator's conduction edge less the channel's. By our own rule, the glass's valence edge passes over one filled level for every 20 anions, which in oxides usually puts it 0.2 to 0.7 eV under the highest, and with nitrogen can put it further. Its conduction edge passes over up to as many empty levels that are spread over fewer than ten atoms.", "run_times": ["r²SCAN and HSE06 on the channel's crystal (4 atoms): 11 s on 16 vCPUs (Intel Xeon).", "melt, quench and vibrations of the glass with PET-MAD, 6 runs (108 atoms): 1,718 to 2,074 s each on 4 vCPUs (AMD EPYC).", "r²SCAN relaxation of the glass in the DFT code, 6 runs (108 atoms): 118 to 768 s each on 16 vCPUs (AMD EPYC, Intel Xeon).", "levels of the glass in the DFT code, once with HSE06 and twice with dielectric-dependent PBE0, 6 runs (108 atoms): 316 to 507 s each on 16 vCPUs (AMD EPYC, Intel Xeon).", "melt and quench of the insulator on the channel with PET-MAD, 10 runs (291 atoms): 641 to 1,839 s each on 16 vCPUs (AMD EPYC, Intel Xeon).", "r²SCAN relaxation of the stack in the DFT code, 10 runs (381 atoms): 611 to 1,734 s each on 16 vCPUs (AMD EPYC, Intel Xeon)."]}